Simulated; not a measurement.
{"formula": "Cs5TlCl6", "space_group": "C2/m", "property": "phonon spectrum", "method": {"name": "harmonic phonons by finite displacements in r²SCAN+rVV10", "program": "The DFT code for the forces and phonopy 4.13 for the interpolation, with our own scripts for the force constants and sums", "known_error": "In our tests of r²SCAN on insulators without moments, the highest optical frequency at Γ, without any longitudinal shift, was typically 1.3% from the measured one (91 crystals) and the entropy at 298 K 1.2% (62), with nine in ten within about 6 and 4%, but one soft polar mode was 30% too low."}, "notes": ["The force constants are from frozen waves at 6 distinct wavevectors, on a superlattice that is at least 16 Å across.", "The LO–TO splitting is from Born charges and ε∞ found by perturbation theory with r²SCAN.", "The optical frequencies at Γ are without the shift of the longitudinal modes.", "The sums over the modes are given whether or not the crystal survives to each temperature, and leave out anharmonicity and thermal expansion.", "An instability between the calculated wavevectors could be missed, as could a weak one to a uniform strain.", "The Debye temperature is that of a Debye spectrum with the same mean frequency, and can lie far from the usual one, which rests on the sound waves.", "The dispersion's lines are in the reciprocal axes of the conventional cell, and run from Γ up to the wave that doubles the primitive cell. A point with * is interpolated, which is least sure for the lowest branches, and can make a real mode imaginary. At ζ = 0 the longitudinal modes have their shift for that direction.", "Wavevectors q are in the reciprocal axes of the conventional cell. After ≡ comes the shortest equivalent one.", "The vibrations are calculated without spin–orbit coupling, which can shift them with such heavy atoms.", "The remaining notes are on the crystal's structure and ground state.", "Without spin–orbit coupling, the gap in r²SCAN+rVV10 of a halide of Tl or Pb is typically about 10% too narrow.", "With spin–orbit coupling a gap in r²SCAN+rVV10 is usually too narrow, so it needn't be nearer the real one than the gap without."], "structure": {"cell": {"a": 8.364, "b": 14.477, "c": 8.352, "beta": 109.53}, "sites": [["Cs", "2a", 0, 0, 0], ["Cs", "4g", 0, 0.3303, 0], ["Cs", "4h", 0, 0.1657, 0.5], ["Tl", "2d", 0, 0.5, 0.5], ["Cl", "4i", 0.2633, 0, 0.7444], ["Cl", "8j", 0.2394, 0.3406, 0.7409]], "relaxed_in": "r²SCAN+rVV10", "starting_structure": "a calculated one from the Alexandria database"}, "values": {"has_imaginary_modes": false, "highest_frequency_cm-1": 165, "optical_frequencies_at_gamma_cm-1": [34, 39, 39, 40, 41, 44, 45, 47, 49, 50, 59, 63, 65, 66, 72, 73, 78, 79, 94, 95, 118, 119, 119, 121, 122, 123, 123, 124, 126, 128, 131, 132, 144], "highest_longitudinal_frequency_at_gamma_cm-1": 165, "frequencies_at_zone_boundary_cm-1": {"q = (1, 0, 0) ≡ (0, 1, 0)": [19, 20, 21, 22, 33, 36, 40, 43, 45, 47, 47, 47, 50, 57, 58, 60, 66, 73, 74, 79, 86, 94, 95, 118, 119, 119, 122, 122, 124, 124, 126, 127, 130, 141, 150, 152], "q = (1/2, 1/2, 1/2)": [21, 22, 28, 28, 29, 30, 31, 35, 40, 44, 47, 48, 51, 59, 64, 65, 68, 73, 75, 77, 86, 95, 97, 118, 118, 120, 120, 122, 124, 125, 125, 129, 133, 140, 144, 146], "q = (1/2, 1/2, 0)": [23, 24, 32, 34, 36, 36, 38, 42, 43, 48, 50, 54, 54, 58, 59, 61, 62, 64, 75, 78, 83, 91, 100, 120, 120, 120, 121, 122, 123, 124, 126, 130, 132, 134, 147, 149], "q = (1, 0, 1/2) ≡ (0, 1, 1/2)": [27, 27, 27, 27, 32, 36, 39, 40, 43, 45, 45, 51, 58, 59, 60, 60, 68, 69, 75, 77, 85, 92, 101, 120, 121, 121, 122, 122, 122, 124, 127, 132, 135, 138, 139, 140], "q = (0, 0, 1/2)": [30, 31, 36, 37, 37, 39, 41, 42, 42, 46, 47, 49, 50, 50, 58, 60, 65, 65, 73, 76, 91, 91, 97, 119, 120, 121, 121, 121, 124, 124, 125, 128, 131, 132, 155, 156]}, "dispersion_cm-1": {"(ζ, 0, 0)": {"ζ = 0": [0, 0, 0, 36, 39, 40, 40, 41, 44, 45, 47, 49, 50, 59, 63, 65, 66, 72, 77, 79, 90, 94, 95, 118, 119, 120, 121, 122, 123, 124, 126, 128, 131, 131, 144, 164], "ζ = 1/2*": [26, 27, 31, 32, 38, 38, 39, 41, 42, 45, 48, 49, 50, 58, 59, 61, 66, 67, 75, 78, 87, 92, 98, 119, 120, 120, 121, 122, 124, 125, 125, 131, 131, 135, 139, 155], "ζ = 1": [19, 20, 21, 22, 33, 36, 40, 43, 45, 47, 47, 47, 50, 57, 58, 60, 66, 73, 74, 79, 86, 94, 95, 118, 119, 119, 122, 122, 124, 124, 126, 127, 130, 141, 150, 152]}, "(0, ζ, 0)": {"ζ = 0": [0, 0, 0, 34, 39, 39, 40, 41, 44, 45, 49, 49, 50, 59, 63, 65, 66, 72, 73, 78, 94, 95, 96, 118, 119, 119, 122, 123, 123, 124, 126, 126, 131, 131, 144, 164], "ζ = 1/2*": [9, 24, 28, 30, 32, 37, 38, 38, 39, 43, 46, 47, 53, 55, 60, 69, 70, 72, 73, 75, 90, 95, 95, 118, 119, 120, 121, 122, 124, 124, 125, 126, 133, 139, 140, 161], "ζ = 1": [19, 20, 21, 22, 33, 36, 40, 43, 45, 47, 47, 47, 50, 57, 58, 60, 66, 73, 74, 79, 86, 94, 95, 118, 119, 119, 122, 122, 124, 124, 126, 127, 130, 141, 150, 152]}, "(0, 0, ζ)": {"ζ = 0": [0, 0, 0, 35, 39, 40, 40, 41, 44, 45, 47, 49, 50, 60, 63, 65, 66, 73, 76, 79, 91, 94, 95, 118, 119, 120, 121, 122, 123, 124, 126, 128, 131, 131, 144, 164], "ζ = 1/4*": [19, 19, 24, 37, 39, 39, 39, 40, 42, 45, 45, 49, 50, 61, 61, 62, 66, 69, 74, 78, 90, 93, 96, 119, 119, 120, 120, 122, 124, 124, 125, 130, 130, 132, 148, 162], "ζ = 1/2": [30, 31, 36, 37, 37, 39, 41, 42, 42, 46, 47, 49, 50, 50, 58, 60, 65, 65, 73, 76, 91, 91, 97, 119, 120, 121, 121, 121, 124, 124, 125, 128, 131, 132, 155, 156]}}, "density_of_states": {"bin_width_cm-1": 10, "percent_of_modes": [0, 2, 7, 12, 11, 8, 8, 7, 3, 5, 0, 6, 18, 6, 4, 2, 0]}, "mean_frequency_cm-1": 81, "mean_frequency_by_element_cm-1": {"Cs": 56, "Tl": 38, "Cl": 108}, "debye_temperature_of_the_mean_frequency_K": 154, "widest_gap_cm-1": 16, "branch_groups": [{"branches": 23, "range_cm-1": [0, 101], "kinetic_energy_percent": {"Cs": 59, "Cl": 28, "Tl": 13}}, {"branches": 13, "range_cm-1": [117, 165], "kinetic_energy_percent": {"Cl": 90, "Cs": 10}}], "zero_point_energy_meV_per_atom": 15.0, "vibrational_free_energy_meV_per_atom": {"50 K": 12, "100 K": 2, "200 K": -35, "298 K": -84, "600 K": -279, "1000 K": -597}, "vibrational_entropy_J_per_K_mol_atoms": {"50 K": 13.3, "100 K": 26.7, "200 K": 42.8, "298 K": 52.6, "600 K": 69.9, "1000 K": 82.6}, "isochoric_heat_capacity_J_per_K_mol_atoms": {"50 K": 16.2, "100 K": 21.9, "200 K": 24.1, "298 K": 24.6, "600 K": 24.8, "1000 K": 24.9}, "isochoric_specific_heat_at_298_K_J_per_g_K": 0.272, "mean_on_site_force_constant_N_per_m": {"Cs": 31, "Tl": 20, "Cl": 27}, "rms_displacement_along_one_axis_at_298_K_Å": {"Cs": 0.194, "Tl": 0.196, "Cl": 0.206}, "rms_displacement_along_one_axis_at_0_K_Å": {"Cs": 0.054, "Tl": 0.05, "Cl": 0.073}, "rms_displacement_by_axis_at_298_K_Å": {"Cs": {"a": 0.193, "b": 0.194, "c": 0.195}, "Tl": {"a": 0.196, "b": 0.194, "c": 0.198}, "Cl": {"a": 0.206, "b": 0.205, "c": 0.208}}}, "ground_state": {"method": "r²SCAN+rVV10", "program": "dft", "energy_above_hull_meV_per_atom": 44, "magnetic_order": "none"}, "notes_on_the_results": {"notes": ["The zone's boundary is listed only where a wave doubles the cell. The softest mode there has 50% of its kinetic energy on Cs, 28% on Tl and 21% on Cl."]}, "run_times": {"this_property": ["r²SCAN+rVV10 single point (12 atoms, 40 k-points): 12 s on 4 vCPUs (AMD EPYC).", "r²SCAN+rVV10 single point, 98 runs: from 5 s (12 atoms, 40 k-points) to 33 s (24 atoms, 20 k-points) on 16 vCPUs, summing to 22 min.", "r²SCAN DFPT permittivity and Born charges with their ground state (12 atoms, 3×3×3 k-mesh, further k-points of its own for the field's response): 23 s on 16 vCPUs (Intel Xeon).", "phonopy, phonon spectrum and thermal properties from given force constants (12 atoms): 3 s on 4 vCPUs (AMD EPYC).", "phonopy, phonon density of states from given force constants (12 atoms): 2 s on 4 vCPUs (AMD EPYC).", "phonopy, phonon dispersion from given force constants (12 atoms): 2 s on 4 vCPUs (AMD EPYC).", "Together these used 6.0 vCPU-hours."]}}